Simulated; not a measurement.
{"formula": "MgRh2Ge", "space_group": "Fm-3m", "property": "relaxed structure and formation energy", "method": {"name": "r²SCAN", "program": "dft", "known_error": "On alloys and other crystals with few anions or none in our tests, it missed measured formation enthalpies by 0.05 eV per atom and volumes by 1.5% on average. Its competing phases and elements may have used one too. Put on one zero, their energies agreed within 0.13 meV per atom in nine of ten, but about one magnetic run in fifty ended in another state."}, "notes": ["A learned potential took the relaxation's first steps, and DFT finished it. No distortion of lower symmetry was looked for, except any that an order of spins or orbitals brings, so the crystal may be unstable against one.", "The hull is built from a list of measured and predicted phases of these elements, in the same method. Most of those were relaxed by a learned potential and then loosely by DFT, which in a few left the potential's cell as it was.", "In our tests the cohesive energies of 22 transition metals missed by 0.4 eV per atom on average, and a compound carries its elements' errors in proportion.", "The states at the Fermi level are averaged over about 0.1 eV.", "The formation energy is relative to hcp Mg, fcc Rh and diamond Ge.", "Our list of phases has no other structure of this formula, so none was compared.", "The relaxed crystal is itself among the listed phases, one from the Materials Project."], "structure": {"cell": {"a": 6.052}, "sites": [["Mg", "4a", 0, 0, 0], ["Rh", "8c", 0.25, 0.25, 0.25], ["Ge", "4b", 0.5, 0.5, 0.5]], "relaxed_in": "r²SCAN", "before_relaxation": {"source": "a calculated one from the Materials Project", "space_group": "Fm-3m", "cell": {"a": 6.054}, "sites": [["Mg", "4a", 0, 0, 0], ["Rh", "8c", 0.25, 0.25, 0.25], ["Ge", "4b", 0.5, 0.5, 0.5]]}}, "values": {"formation_energy_eV_per_atom": -0.639, "energy_above_hull_meV_per_atom": 0, "cohesive_energy_eV_per_atom": 4.76, "band_gap_eV": 0.0, "states_at_fermi_level_per_eV_per_atom": 0.27, "unenhanced_sommerfeld_coefficient_mJ_per_K2_per_mol_of_atoms": 0.64, "density_g_per_cm3": 9.07, "volume_Å3_per_atom": 13.85, "magnetic_order": "none", "dimensions_of_bonding": 3, "is_polar": false, "nearest_neighbours_Å": {"Mg–Rh": 2.62, "Rh–Ge": 2.62}, "neighbours": {"Mg": "8 Rh at 2.62 Å and 6 Ge at 3.03 Å", "Rh": "4 Ge at 2.62 Å, 4 Mg at 2.62 Å and 6 Rh at 3.03 Å", "Ge": "8 Rh at 2.62 Å and 6 Mg at 3.03 Å"}, "lowest_mixture_of_other_formulas": [{"formula": "Mg2Rh3Ge", "space_group": "P-3m1", "share_of_atoms": 0.75, "formation_energy_eV_per_atom": -0.659, "structure_is_from": "OQMD"}, {"formula": "RhGe", "space_group": "Pnma", "share_of_atoms": 0.25, "formation_energy_eV_per_atom": -0.558, "structure_is_from": "the Materials Project"}], "energy_above_that_mixture_meV_per_atom": -5}, "notes_on_the_results": {"notes": ["No lower state came from starting with parallel spins.", "Its electrons could fill whole bands, but these overlap the next by at least 1.46 eV."]}, "run_times": {"relaxation_and_ground_state": ["The learned potential PET-MAD, first guess at the structure, which DFT may not use (4 atoms): 9 s on 4 vCPUs (AMD EPYC).", "r²SCAN single point, 4 runs (4 atoms): from 6 s (6×6×6 k-mesh, spin-polarised) to 10 s (8×8×8 k-mesh, light settings) on 4 vCPUs (AMD EPYC), summing to 29 s.", "r²SCAN relaxation, 2 runs (4 atoms, 4 steps): 6 s (9×9×9 k-mesh) and 18 s (16×16×16 k-mesh) on 4 vCPUs (AMD EPYC).", "r²SCAN single point with band energies (4 atoms, 9×9×9 k-mesh, bands at 132 k-points): 7 s on 4 vCPUs (AMD EPYC).", "Together these used 4.6 vCPU-minutes."]}}